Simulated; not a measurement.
{"formula": "CuGaTe2", "space_group": "I-42d", "property": "the gap in a hybrid made for molecules, with unscreened exchange at long range", "method": {"name": "a long-range corrected hybrid, starting from the crystal as relaxed in r²SCAN+rVV10", "program": "dft", "settings": {"hybrid": "CAM-B3LYP"}, "run_in": "CAM-B3LYP", "as_run": ["The DFT code calculated the crystal as relaxed in r²SCAN+rVV10, with no atom moved, in CAM-B3LYP, which has 19% exact exchange at short range and 65% at long range, with parameters fitted to molecules."], "in_general": "CAM-B3LYP (Yanai et al., 2004) and LC-ωPBE (Vydrov and Scuseria, 2006) lack a crystal's screening. Spin–orbit coupling and zero-point motion are left out. Allowing for those, in our tests CAM-B3LYP's gaps were 1 to 3 eV too wide in semiconductors and main-group oxides, and LC-ωPBE's 4 to 5, reaching 5 and 7 with partly filled d shells. CAM-B3LYP was within about 1 eV in alkali halides and alkaline-earth fluorides. The DFT code gives the levels and the moments. Our own scripts find the band edges, taking levels between the k-mesh's points from a like hybrid of shorter range.", "caveats": ["Spin–orbit coupling, which is left out, may narrow this gap. In our tests on 257 tellurides, pooled over methods from PBE and r²SCAN to hybrids and G₀W₀, it took 0.2 eV off the gap in the median, and up to 0.6."]}, "notes": ["The DFT code calculated the crystal as relaxed in r²SCAN+rVV10, with no atom moved, in CAM-B3LYP, which has 19% exact exchange at short range and 65% at long range, with parameters fitted to molecules."], "values": {"band_gap_by_CAM-B3LYP_in_eV": 3.7}, "structure": {"cell": {"a": 6.002, "c": 11.954}, "sites": [["Cu", "4a", 0, 0, 0], ["Ga", "4b", 0, 0, 0.5], ["Te", "8d", 0.2382, 0.25, 0.125]], "relaxed_in": "r²SCAN+rVV10", "starting_structure": "a calculated one from the Materials Project"}, "notes_on_the_results": {"notes": ["Band gap (CAM-B3LYP): 3.70 eV, direct, at Γ. Spin–orbit coupling, which is left out, may narrow this gap. In our tests on 257 tellurides, pooled over methods from PBE and r²SCAN to hybrids and G₀W₀, it took 0.2 eV off the gap in the median, and up to 0.6. r²SCAN+rVV10's own gap is 0.78 eV, and direct."]}, "run_times": {"this_calculation": ["CAM-B3LYP single point (8 atoms, 75 k-points): 52 s on 16 vCPUs (AMD EPYC).", "The DFT code, double-range-separated hybrid single point with band energies (8 atoms, 75 k-points, bands at 3 k-points): 43 s on 16 vCPUs (AMD EPYC).", "Together these used 25 vCPU-minutes."]}}